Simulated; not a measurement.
{"formula": "KHF2", "space_group": "I4/mcm", "property": "relaxed structure and ground state", "method": {"name": "PBEsol", "program": "dft", "in_general": "The crystal is relaxed with density functional theory in a plane-wave PAW code, using PBEsol, a GGA functional, with spin. DFT starts from a learned potential's guess (PET-MAD or PET-OMat) where that lies near the starting structure, and from the starting structure too where the guess goes far. A few collinear magnetic orders are tried wherever a moment survives, and the relaxation keeps the starting symmetry unless such an order lowers it. All this is at 0 K, for perfectly ordered crystals, without zero-point energy, spin–orbit coupling, a Hubbard U or long-range dispersion forces."}, "structure": {"cell": {"a": 5.626, "c": 6.761}, "sites": [["K", "4a", 0, 0, 0.25], ["H", "4d", 0, 0.5, 0], ["F", "8h", 0.1439, 0.6439, 0]], "relaxed_in": "PBEsol", "starting_structure": "a measured one from the Crystallography Open Database", "before_relaxation": {"space_group": "I4/mcm", "cell": {"a": 5.67, "c": 6.81}, "sites": [["K", "4a", 0, 0, 0.25], ["H", "4d", 0, 0.5, 0], ["F", "8h", 0.1408, 0.6408, 0]]}}, "values": {"volume_Å3_per_atom": 13.37, "density_g_per_cm3": 2.42, "formation_energy_eV_per_atom": -2.324, "band_gap_eV": 7.07, "least_direct_gap_eV": 7.13, "magnetic_order": "none"}, "measured": ["Measured at an unlisted temperature: a = 5.670 Å and c = 6.810 Å (Peterson and Levy, The Journal of Chemical Physics, 1952; COD 1009029). The relaxed volume is 2.2% smaller. In the measured cell, the relaxed fractional coordinates put every atom within 0.03 Å of its measured place."], "notes_on_the_results": {"notes": ["Relaxed KHF₂: space group I4/mcm, 8 atoms in the primitive cell, 13.37 Å³ per atom, 2.42 g/cm³", "Neighbours: K has 8 F at 2.74 Å [KF₈ square antiprism]. H has 2 F at 1.15 Å (180° apart). F has 1 H at 1.15 Å and 4 K at 2.74 Å. The shortest K–K distance is 3.38 Å.", "Formation energy: −2.324 eV per atom, from bcc K (space group Im-3m), H₂ molecules and F₂ molecules.", "Magnetism: no moments survive from a start with parallel spins.", "Band gap (PBEsol): 7.07 eV, indirect, from the zone-boundary point k = (0, 0, 1) to Γ. The least direct gap is 7.13 eV, at Γ. Here k is in the reciprocal axes of the conventional cell."]}, "run_times": {"this_calculation": ["PBEsol single point, 2 runs (8 atoms): 2 s (7×7×7 k-mesh) and 3 s (5×5×5 k-mesh, spin-polarised) on 4 vCPUs (AMD EPYC).", "PBEsol relaxation (8 atoms, 5×5×5 k-mesh, 4 steps): 4 s on 4 vCPUs (AMD EPYC).", "PBEsol single point with band energies, 2 runs (8 atoms, 5×5×5 k-mesh): 2 s (bands at 6 k-points) and 3 s (bands at 60 k-points) on 4 vCPUs (AMD EPYC).", "Together these used 56 vCPU-seconds."]}}